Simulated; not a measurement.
{"formula": "Pb2ZrTiO6", "space_group": "R3m", "property": "point defect", "of": {"defect": "Y on Ti's site"}, "method": {"name": "DD-RSH-CAM supercell at one k-point, with the atoms relaxed from where r²SCAN left them after a search in PBEsol, and corrected for its size", "program": "VASP 6.6.1, with our DFT code for the band gap and the permittivities, and pydefect 0.10.1 for the correction", "known_error": "Four deep acceptors' levels were 0.4 to 1.2 eV deeper than measured; those tests had no relaxation in the hybrid. This method failed a later check on impurities of many sorts, though it would have passed without the cases in Ge. It missed 6 of 24 measured levels, and we allowed at most a fifth. With each missed one put at a band edge, it was off by 19% of the gap on average, and a guess of mid-gap by 28%. That leaves out 82 more, which it hadn't settled or hadn't been run for. Of the 17 in hosts other than Ge it missed 3, and was off by 14%, against that guess's 25%."}, "notes": ["Charges from +1 to −1 were calculated, in a supercell of 60 atoms whose images lie 10.0 Å apart. There, at one mean-value k-point, away from Γ, VASP relaxed 15 defect structures with PBEsol, and then, with r²SCAN, the best at each charge that the defect held. A relaxation stops, often at its first step in the second functional, once it is predicted to gain under 4 meV more in the first or 8 meV in the second, and that gain is counted. One that runs out of steps may have up to 50 meV left. The size correction (after Kumagai and Oba) uses a static permittivity of 30 to 171 by axis.", "This Y has no valence electron left to give once the defect's charge is −1, so at +1 the further holes are on the host's atoms. Only the nearest neighbours are listed, so longer bonds may be left out.", "The remaining notes are on the crystal's structure and ground state.", "In a wide-gap oxide of Ti, V, Nb, Ta, Mo or W, the gap in r²SCAN is typically 0 to 15% below the measured edge of absorption, by our tests."], "caution": "Some of these results are doubtful; see the notes after them.", "values": {"stable_charges": null, "transition_levels": null}, "structure": {"cell": {"a": 5.735, "c": 14.245}, "sites": [["Pb", "3a", 0, 0, 0], ["Pb", "3a", 0, 0, 0.4975], ["Zr", "3a", 0, 0, 0.7296], ["Ti", "3a", 0, 0, 0.2297], ["O", "9b", 0.1667, 0.8333, 0.2936], ["O", "9b", 0.1768, 0.8232, 0.7987]], "relaxed_in": "r²SCAN", "starting_structure": "a calculated one from the Materials Project"}, "ground_state": {"method": "r²SCAN", "program": "our DFT code", "energy_above_hull_meV_per_atom": 31, "magnetic_order": "none"}, "notes_on_the_results": {"notes": ["The defect's levels aren't settled, since at a charge of +1 the whole cell rearranged. Started from the same rearrangement, the perfect supercell gains nothing that matters in PBEsol, so the rearrangement is the defect's own, and reaches too far for this cell. The study goes on without counting those runs of the defect, so none of the numbers below is settled.", "VASP then relaxed the perfect cell and four of the defect's structures in DD-RSH-CAM, on the same lattice. The perfect cell's atoms moved by up to 0.05 Å, which gained 0.11 eV, and the defect's structures were given the same moves beforehand. The valence-band top is the perfect cell's highest level, moved by r²SCAN's step from its k-point to the true top, and the gap of 4.4 eV is DD-RSH-CAM's by our DFT code. These values leave out spin–orbit coupling, which narrows the ground state's gap by 0.04 eV. DD-RSH-CAM's share of exact exchange falls from 100% at short range to 16% at long range, which is the inverse of the crystal's electronic permittivity, and is half way between at 0.3 Å. Where a band edge is made of d levels whose shell isn't full, DD-RSH-CAM's gap can be far too wide: by 1 to 3 eV in the monoxides from MnO to NiO (Liu et al., 2020, J. Phys.: Condens. Matter 32, 015502). In our tests it is 0.7 eV too wide in TiO₂, whose shell is empty, and in LiCoO₂, whose cobalt has no moment, it is 6.5 eV where HSE06 gives 4.2.", "As the Fermi level rises through the gap, the defect's charge goes from +1 to 0, then −1. (+1/0) lies 0.03 eV above the valence-band top and 4.34 eV below the conduction-band bottom. (0/−1) lies 0.41 eV above the valence-band top and 3.95 eV below the conduction-band bottom.", "Counting from the valence-band top, the study from r²SCAN's energies, in HSE06's gap of 3.9 eV, has (0/−1) at 0.19 eV. That puts (0/−1) 3.69 eV below HSE06's conduction-band bottom.", "At a charge of −1, it has 6 O at 2.14 to 2.22 Å, where Ti had 6 O at 1.87 to 2.10 Å. At a charge of 0, with one unpaired electron and 70% of the atoms' spin on two O and one Pb, it has 6 O at 2.16 to 2.26 Å, where Ti had 6 O at 1.87 to 2.10 Å. At a charge of +1, it has 6 O at 2.10 to 2.26 Å, where Ti had 6 O at 1.87 to 2.10 Å, and one O atom has moved 1.1 Å off its site, and two O have formed a bond of 1.46 Å.", "The defect's own relaxation in DD-RSH-CAM gained 0.22 eV at +1, 0.39 eV at 0 and 0.04 eV at −1.", "At a charge of 0 the defect can capture an electron from the conduction-band bottom, which frees 3.95 eV. Its luminescence isn't settled, since its levels aren't, so these numbers are only for information. The atoms then move, by 8.7 amu^½ Å in mass-weighted distance, and give 1.09 eV to phonons, so the emission peaks at 2.86 eV. Of that relaxation, 0.28 eV is the correction for the cell's size, mostly for the ions' polarisation beyond it. The motion and its forces are only those within the cell. By the forces that set off that motion, the phonons' mean energy is 49 meV, and so the Huang–Rhys factor is 22. That makes the band 0.55 eV wide at half its height in the cold, and 0.63 eV at 300 K. The two states' parabolas cross 1.9 eV up, which is the classical barrier to capture without light. Any error in DD-RSH-CAM's gap passes into these energies.", "At a charge of +1 at least one starting structure didn't settle, or rearranged the whole cell, and is left out. Not every starting structure settled in the search for a distortion that traps a hole at a charge of −1, so a lower state at a charge of 0 may have been missed.", "These further numbers aren't settled. Another state at a charge of +1 isn't counted, since the whole cell rearranged before the hybrid's own relaxation. If it is counted, then by DD-RSH-CAM's own states, at +1, 0 and −1, (+1/−1) lies 0.77 eV above the valence-band top.", "No functional gave this defect settled charges or levels, so there are none to compare.", "The remaining notes are on the crystal's structure and ground state.", "Another structure of this formula, one from the Materials Project in space group P4mm, lies 10 meV per atom below the crystal."]}, "run_times": {"this_property": ["Our DFT code, r²SCAN DFPT permittivity and Born charges with their ground state (10 atoms, 4×4×4 k-mesh, further k-points of its own for the field's response): 16 s on 4 vCPUs (AMD EPYC).", "Our DFT code, RPA@r²SCAN dielectric matrix at one q-point with its ground state (10 atoms, 4 k-points, 1,214 empty bands, 150 eV screening cutoff): 10 s on 16 vCPUs (AMD EPYC).", "Our DFT code, DD-RSH-CAM single point (10 atoms, 50 k-points): 21 s on 16 vCPUs (AMD EPYC).", "Our DFT code, DD-RSH-CAM's screened stand-in single point with band energies (10 atoms, 50 k-points, bands at 3 k-points): 44 s on 16 vCPUs (AMD EPYC).", "Our DFT code, r²SCAN single point (10 atoms, 4×4×4 k-mesh): 6 s on 4 vCPUs (AMD EPYC).", "Our DFT code, HSE06 single point with band energies (10 atoms, 50 k-points, bands at 3 k-points): 34 s on 16 vCPUs (AMD EPYC).", "Our DFT code, r²SCAN single point with band energies (10 atoms, 5×5×5 k-mesh, bands at 4 k-points): 7 s on 4 vCPUs (AMD EPYC).", "Our DFT code, r²SCAN DFPT Γ-point phonons, permittivity and Born charges with their ground state (10 atoms, 4×4×4 k-mesh, further k-points of its own for the field's response): 17 s on 16 vCPUs (AMD EPYC).", "Our DFT code, r²SCAN DFPT Γ-point phonons with their ground state (10 atoms, 320 k-points): 36 s on 16 vCPUs (AMD EPYC).", "pydefect, finite-size charge corrections, 25 runs: 1 to 4 s each on 4 vCPUs, summing to 54 s.", "Its runs, timed or not, include those on the perfect crystal, and the semilocal search for the defect's structures."]}}